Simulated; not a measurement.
{"material": "ScB₂ on InAlAs₂(001)", "family": "metallic compounds on III–V and II–VI semiconductors", "design": {"semiconductor": "InAlAs2", "face": "(001)", "contact": "ScB2"}, "name": "ScB₂ on InAlAs₂(001)", "semiconductor": "InAlAs2", "semiconductor_face": "(001)", "contact": "ScB2", "contact_structure": "relaxed from COD 1510831", "contact_space_group": "P6/mmm", "spin": "none, so any magnetic order is left out", "terminating_element": null, "segregated_element": null, "method": "Periodic cells of alternating semiconductor and contact, each with two interfaces and its own orientation of the contact, which takes the strain. The learned potential PET-MAD chose each cell's endings and arrangement. Our DFT code then relaxed all but the semiconductor's middle in r²SCAN (PAW, 480 eV). A barrier joins r²SCAN's Fermi level to the bulk's HSE06 band edges through the electrostatic potential in that middle, with spin–orbit coupling in the valence edge. It and the interface energy are means of the cell's two interfaces. The interface energy is against the bulk semiconductor and the strained contact, whose strain energy is the learned potential's, at the chemical potentials given, which are in the middle of any range that is left free, and against the pure element for any added atoms. That with no reservoir has each cell at the potentials that favour it least, of those that the two crystals allow with the difference between the two mixed elements held as given. A relaxation has settled once its forces are under 0.12 eV/Å and the next step promises under 0.03 eV, or once they are under 0.35 eV/Å and two steps have gained under 0.03 eV.", "check_against_measurements": {"summary": "This method failed its comparison with measurements on such contacts. Against 47 published barriers of cleanly laid contacts on III–V crystals, nearly all pure metals and two on an antimony-covered face, it was 0.30 eV off (root mean square), and 0.19 eV too low on average. The difference between two contacts on one crystal was 0.22 eV off, which is worse than the 0.17 eV of predicting none, though the difference between two semiconductors under one metal did beat that. These compounds, the ordered alloys and interface energies are unchecked. So these values are this method's, and aren't known to be a real contact's.", "properties": {}}, "notes": ["arsenic's chemical potential is against its layers as r²SCAN relaxed them, which lie much further apart than in grey arsenic", "every interface is clean and at 0 K; the search lets the outer 3 to 4 Å of each crystal mix, which for a reactive metal can take up most or all of the contact, as that may be only 11 Å thick", "the search is short and can miss the lowest arrangement, and the barriers have no image lowering or band bending", "the k-mesh is shifted to leave out the zone's centre, so states at a band's very edge aren't sampled; a negative barrier means that the Fermi level lies in the band, and its size is rough", "VASP supplied the band edges' small steps from the k-mesh to the true extrema, and the spin–orbit shift", "the two mixed elements' chemical potentials differ as the energies of formation of InAs and AlAs do, or as nearly as the contact allows", "InAlAs₂ is an ordered crystal, which stands for the alloy with equal parts"], "caution": "Some of these results are doubtful; see the notes after them.", "electron_barrier_eV": 0.47, "hole_barrier_eV": 0.89, "hse06_band_gap_eV": 1.36, "interface_energy_J_per_m2": 1.33, "interface_energy_with_no_reservoir_J_per_m2": 2.38, "values_are": "means over the cells", "cells_without_a_result": 0, "barrier_standard_error_eV": 0.11, "barrier_standard_error_is": "from the difference between a cell's two interfaces", "chemical_potentials_against_the_elements_eV": {"In": -0.37, "Al": -0.85, "As": -0.37, "Sc": -1.37, "B": -0.69}, "cells": [{"contact_face": "(10-10)", "contact_strains_percent": [6.6, -2.5], "area_angstrom2": 103.6, "formula": "Al19As49B90In24Sc54", "electron_barrier_eV": 0.61, "hole_barrier_eV": 0.75, "interface_energy_J_per_m2": 1.2, "rough_electron_barriers_at_the_semiconductors_upper_and_lower_faces_from_the_field_in_its_middle_eV": [0.53, 0.69], "depth_of_the_deepest_atom_whose_bonding_differs_from_the_bulks_angstrom": 4.4, "k_mesh": [4, 2, 1], "largest_force_eV_per_angstrom": 0.085, "relaxation_settled": true, "thickest_mixed_layer_angstrom": 0.0, "contact_atoms": 144, "contact_atoms_over_3.6_angstrom_from_the_semiconductors": 96, "structure_from_the_learned_potential": {"lattice_angstrom": [[4.156, 8.311, 0.0], [-8.311, 8.311, 0.0], [-2.236, -2.687, 37.629]], "species": ["Sc", "Sc", "Sc", "Sc", "Sc", "Sc", "Sc", "Sc", "Sc", "B", "B", "B", "B", "B", "B", "B", "B", "B", "B", "B", "B", "B", "B", "B", "B", "B", "B", "Sc", "Sc", "Sc", "Sc", "Sc", "Sc", "Sc", "Sc", "Sc", "As", "As", "As", "As", "As", "As", "As", "In", "In", "In", "In", "In", "In", "As", "As", "As", "As", "As", "As", "Al", "Al", "Al", "Al", "Al", "Al", "As", "As", "As", "As", "As", "As", "In", "In", "In", "In", "In", "In", "As", "As", "As", "As", "As", "As", "Al", "Al", "Al", "Al", "Al", "Al", "As", "As", "As", "As", "As", "As", "In", "In", "In", "In", "In", "In", "As", "As", "As", "As", "As", "As", "Al", "Al", "Al", "Al", "Al", "Al", "As", "As", "As", "As", "As", "As", "In", "In", "In", "In", "Al", "In", "In", "As", "As", "As", "As", "As", "As", "Sc", "Sc", "Sc", "Sc", "Sc", "Sc", "Sc", "Sc", "Sc", "B", "B", "B", "B", "B", "B", "B", "B", "B", "B", "B", "B", "B", "B", "B", "B", "B", "B", "Sc", "Sc", "Sc", "Sc", "Sc", "Sc", "Sc", "Sc", "Sc", "B", "B", "B", "B", "B", "B", "B", "B", "B", "B", "B", "B", "B", "B", "B", "B", "B", "B", "Sc", "Sc", "Sc", "Sc", "Sc", "Sc", "Sc", "Sc", "Sc", "B", "B", "B", "B", "B", "B", "B", "B", "B", "B", "B", "B", "B", "B", "B", "B", "B", "B", "Sc", "Sc", "Sc", "Sc", "Sc", "Sc", "Sc", "Sc", "Sc", "B", "B", "B", "B", "B", "B", "B", "B", "B", "B", "B", "B", "B", "B", "B", "B", "B", "B"], "cartesian_positions_angstrom": [[0.693, 5.564, -16.092], [-0.666, 2.772, -16.092], [-2.516, 7.399, -16.071], [2.091, 8.324, -16.077], [-1.135, 10.168, -16.057], [-5.768, 9.248, -16.071], [-2.993, 14.792, -16.057], [-4.366, 12.013, -16.053], [-3.918, 4.635, -16.051], [-1.607, 5.102, -15.171], [-6.681, 11.538, -15.171], [-0.212, 7.848, -15.157], [-3.449, 9.707, -15.141], [-8.076, 8.793, -15.158], [-5.311, 14.333, -15.144], [-2.066, 12.477, -15.123], [-4.838, 6.935, -15.142], [1.178, 10.62, -15.142], [-2.735, 11.074, -14.314], [-7.385, 10.171, -14.35], [-0.904, 6.471, -14.35], [-2.294, 3.696, -14.345], [-5.993, 12.944, -14.345], [-4.647, 15.719, -14.321], [-4.144, 8.32, -14.339], [-5.55, 5.568, -14.314], [0.513, 9.235, -14.319], [0.011, 4.17, -13.472], [-1.794, 8.736, -13.279], [1.326, 6.899, -13.368], [-3.136, 6.021, -13.336], [-5.151, 10.627, -13.339], [-1.304, 1.439, -13.364], [-0.369, 11.508, -13.309], [-3.763, 13.451, -13.312], [-6.493, 7.913, -13.276], [-2.776, 11.187, -12.156], [-4.644, 15.874, -12.135], [-5.514, 5.459, -12.155], [-4.145, 8.32, -12.229], [-2.123, 3.897, -12.059], [0.508, 9.076, -12.131], [-6.163, 12.748, -12.062], [-6.34, 9.977, -10.459], [-1.965, 6.647, -10.457], [1.871, 10.399, -10.088], [2.291, 6.24, -10.093], [-6.135, 7.023, -9.968], [-2.167, 9.607, -9.976], [-0.041, 2.051, -8.722], [0.051, 6.27, -8.722], [-3.973, 6.294, -8.635], [-4.326, 10.341, -8.639], [-4.015, 14.496, -8.496], [-0.138, 10.451, -8.495], [-0.002, 12.577, -7.239], [-4.151, 8.32, -7.227], [-4.152, 12.371, -7.242], [-0.018, 0.017, -7.236], [0.003, 4.161, -7.345], [0.028, 8.307, -7.238], [-2.077, 12.467, -5.899], [-6.243, 8.311, -5.901], [-6.256, 12.46, -5.936], [2.081, 8.312, -5.891], [-2.05, 4.164, -5.936], [-2.058, 8.315, -5.9], [-2.078, 10.389, -4.298], [-6.233, 6.233, -4.298], [-6.233, 10.389, -4.298], [2.078, 6.233, -4.298], [2.078, 10.389, -4.298], [-2.078, 6.233, -4.298], [0.0, 10.389, -2.695], [-4.156, 6.233, -2.695], [-4.156, 10.389, -2.695], [-4.156, 14.545, -2.695], [0.0, 2.078, -2.695], [0.0, 6.233, -2.695], [0.0, 12.467, -1.348], [-4.156, 8.311, -1.348], [-4.156, 12.467, -1.348], [0.0, 0.0, -1.348], [0.0, 4.156, -1.348], [0.0, 8.311, -1.348], [-2.078, 12.467, 0.0], [-6.233, 8.311, 0.0], [-6.233, 12.467, 0.0], [2.078, 8.311, 0.0], [-2.078, 4.156, 0.0], [-2.078, 8.311, 0.0], [-2.078, 10.389, 1.603], [-6.233, 6.233, 1.603], [-6.233, 10.389, 1.603], [2.078, 6.233, 1.603], [2.078, 10.389, 1.603], [-2.078, 6.233, 1.603], [0.0, 10.389, 3.206], [-4.156, 6.233, 3.206], [-4.156, 10.389, 3.206], [-4.156, 14.545, 3.206], [0.0, 2.078, 3.206], [0.0, 6.233, 3.206], [0.0, 12.467, 4.554], [-4.156, 8.311, 4.554], [-4.156, 12.467, 4.554], [0.0, 0.0, 4.554], [0.0, 4.156, 4.554], [0.0, 8.311, 4.554], [-2.054, 12.614, 6.027], [-6.253, 8.199, 5.974], [-6.214, 12.472, 5.927], [2.025, 8.252, 5.959], [-2.045, 3.923, 5.889], [-2.08, 8.268, 5.877], [0.94, 6.158, 7.267], [-3.63, 14.652, 7.436], [-6.2, 10.36, 7.46], [-2.105, 10.357, 7.419], [-4.57, 5.387, 7.834], [-1.972, 6.125, 7.443], [-1.942, 1.898, 7.774], [-0.097, 11.422, 8.83], [-5.74, 6.948, 9.517], [-4.184, 9.982, 9.375], [2.328, 6.201, 9.565], [0.6, 3.231, 9.512], [-0.977, 8.032, 9.599], [-0.19, 5.632, 10.63], [-3.352, 7.489, 10.65], [-6.664, 9.319, 10.701], [-1.703, 2.888, 10.692], [1.362, 8.439, 10.728], [-5.177, 12.141, 10.707], [-1.885, 10.32, 10.717], [-3.812, 14.871, 10.826], [-4.77, 4.716, 10.853], [-2.447, 5.174, 11.695], [0.778, 3.295, 11.694], [-4.283, 9.813, 11.703], [-1.051, 7.954, 11.727], [2.124, 6.11, 11.731], [-5.653, 6.991, 11.735], [-0.578, 0.544, 11.747], [-2.913, 12.578, 11.746], [0.339, 10.7, 11.89], [-4.977, 8.418, 12.485], [1.46, 4.704, 12.507], [-1.755, 6.555, 12.527], [-3.599, 11.191, 12.53], [0.08, 1.93, 12.541], [-3.149, 3.804, 12.573], [2.856, 7.492, 12.568], [-0.358, 9.322, 12.574], [-2.214, 13.936, 12.589], [-5.913, 10.719, 13.43], [-0.846, 4.256, 13.438], [0.547, 7.021, 13.456], [-2.677, 8.874, 13.446], [-7.303, 7.961, 13.464], [-4.525, 13.48, 13.465], [-4.042, 6.1, 13.466], [1.963, 9.781, 13.479], [-1.306, 11.644, 13.489], [2.856, 7.477, 14.384], [0.093, 1.946, 14.368], [-3.141, 3.79, 14.403], [-2.216, 13.954, 14.389], [1.465, 4.708, 14.348], [-1.755, 6.557, 14.365], [-4.984, 8.412, 14.346], [-0.369, 9.328, 14.394], [-3.61, 11.174, 14.368], [-0.599, 0.554, 15.268], [0.782, 3.326, 15.25], [-2.448, 5.177, 15.268], [-5.68, 7.026, 15.257], [2.165, 6.091, 15.256], [-1.064, 7.94, 15.262], [-4.298, 9.792, 15.25], [0.323, 10.712, 15.277], [-2.915, 12.564, 15.271], [-1.523, 2.867, 16.167], [-0.142, 5.636, 16.158], [-3.374, 7.489, 16.158], [-6.603, 9.333, 16.157], [1.243, 8.406, 16.17], [-1.991, 10.256, 16.166], [-5.223, 12.101, 16.158], [-4.76, 4.717, 16.175], [-3.835, 14.873, 16.168], [-0.601, 0.555, 17.064], [0.783, 3.326, 17.058], [-2.451, 5.177, 17.067], [-5.682, 7.027, 17.065], [2.165, 6.092, 17.061], [-1.07, 7.944, 17.065], [-4.3, 9.792, 17.062], [0.318, 10.715, 17.071], [-2.917, 12.562, 17.069], [0.093, 1.941, 17.961], [1.475, 4.708, 17.961], [-1.76, 6.562, 17.965], [-4.989, 8.409, 17.967], [2.862, 7.478, 17.96], [-0.377, 9.329, 17.966], [-3.609, 11.175, 17.968], [-3.146, 3.792, 17.966], [-2.221, 13.949, 17.969], [-0.835, 4.252, 18.855], [0.55, 7.021, 18.855], [-2.685, 8.873, 18.866], [-5.913, 10.714, 18.864], [1.935, 9.792, 18.854], [-1.303, 11.643, 18.862], [-4.528, 13.483, 18.861], [-4.07, 6.104, 18.862], [-7.294, 7.944, 18.859], [0.091, 1.94, 19.763], [1.473, 4.707, 19.764], [-1.762, 6.563, 19.767], [-4.991, 8.407, 19.774], [2.862, 7.476, 19.757], [-0.381, 9.329, 19.765], [-3.611, 11.175, 19.774], [-3.151, 3.793, 19.76], [-2.223, 13.948, 19.774], [0.778, 3.322, 20.661], [2.166, 6.089, 20.648], [-1.066, 7.947, 20.663], [-4.3, 9.791, 20.677], [-0.593, 0.554, 20.64], [0.305, 10.715, 20.641], [-2.919, 12.558, 20.669], [-2.454, 5.181, 20.65], [-5.681, 7.024, 20.669]]}, "structure_relaxed_in_r2scan": {"lattice_angstrom": [[4.156, 8.311, 0.0], [-8.311, 8.311, 0.0], [-2.232, -2.683, 37.644]], "species": ["Sc", "Sc", "Sc", "Sc", "Sc", "Sc", "Sc", "Sc", "Sc", "B", "B", "B", "B", "B", "B", "B", "B", "B", "B", "B", "B", "B", "B", "B", "B", "B", "B", "Sc", "Sc", "Sc", "Sc", "Sc", "Sc", "Sc", "Sc", "Sc", "As", "As", "As", "As", "As", "As", "As", "In", "In", "In", "In", "In", "In", "As", "As", "As", "As", "As", "As", "Al", "Al", "Al", "Al", "Al", "Al", "As", "As", "As", "As", "As", "As", "In", "In", "In", "In", "In", "In", "As", "As", "As", "As", "As", "As", "Al", "Al", "Al", "Al", "Al", "Al", "As", "As", "As", "As", "As", "As", "In", "In", "In", "In", "In", "In", "As", "As", "As", "As", "As", "As", "Al", "Al", "Al", "Al", "Al", "Al", "As", "As", "As", "As", "As", "As", "In", "In", "In", "In", "Al", "In", "In", "As", "As", "As", "As", "As", "As", "Sc", "Sc", "Sc", "Sc", "Sc", "Sc", "Sc", "Sc", "Sc", "B", "B", "B", "B", "B", "B", "B", "B", "B", "B", "B", "B", "B", "B", "B", "B", "B", "B", "Sc", "Sc", "Sc", "Sc", "Sc", "Sc", "Sc", "Sc", "Sc", "B", "B", "B", "B", "B", "B", "B", "B", "B", "B", "B", "B", "B", "B", "B", "B", "B", "B", "Sc", "Sc", "Sc", "Sc", "Sc", "Sc", "Sc", "Sc", "Sc", "B", "B", "B", "B", "B", "B", "B", "B", "B", "B", "B", "B", "B", "B", "B", "B", "B", "B", "Sc", "Sc", "Sc", "Sc", "Sc", "Sc", "Sc", "Sc", "Sc", "B", "B", "B", "B", "B", "B", "B", "B", "B", "B", "B", "B", "B", "B", "B", "B", "B", "B"], "cartesian_positions_angstrom": [[0.694, 5.56, -16.086], [-0.672, 2.772, -16.086], [-2.513, 7.391, -16.063], [2.09, 8.323, -16.092], [-1.142, 10.16, -16.052], [-5.776, 9.253, -16.061], [-2.991, 14.797, -16.053], [-4.373, 12.006, -16.042], [-3.917, 4.639, -16.043], [-1.597, 5.093, -15.192], [-6.692, 11.552, -15.194], [-0.197, 7.846, -15.173], [-3.448, 9.709, -15.123], [-8.09, 8.798, -15.171], [-5.318, 14.343, -15.161], [-2.067, 12.479, -15.126], [-4.838, 6.935, -15.125], [1.184, 10.614, -15.162], [-2.743, 11.091, -14.29], [-7.392, 10.179, -14.365], [-0.897, 6.466, -14.364], [-2.279, 3.696, -14.373], [-6.007, 12.948, -14.37], [-4.65, 15.727, -14.341], [-4.144, 8.322, -14.301], [-5.544, 5.554, -14.291], [0.52, 9.228, -14.342], [0.012, 4.167, -13.449], [-1.755, 8.692, -13.225], [1.322, 6.895, -13.367], [-3.112, 5.987, -13.344], [-5.175, 10.658, -13.342], [-1.299, 1.439, -13.366], [-0.324, 11.477, -13.336], [-3.808, 13.48, -13.337], [-6.535, 7.953, -13.224], [-2.731, 11.266, -12.121], [-4.671, 15.874, -12.104], [-5.554, 5.384, -12.123], [-4.144, 8.322, -12.197], [-2.132, 3.898, -12.034], [0.535, 9.083, -12.105], [-6.154, 12.749, -12.038], [-6.346, 9.885, -10.502], [-1.956, 6.742, -10.5], [1.896, 10.416, -10.074], [2.267, 6.232, -10.077], [-6.156, 7.006, -9.934], [-2.149, 9.628, -9.941], [-0.008, 2.046, -8.718], [0.017, 6.273, -8.716], [-3.964, 6.292, -8.638], [-4.339, 10.339, -8.64], [-4.033, 14.48, -8.48], [-0.117, 10.464, -8.48], [0.005, 12.582, -7.234], [-4.152, 8.316, -7.233], [-4.156, 12.36, -7.235], [-0.018, 0.006, -7.239], [0.003, 4.158, -7.343], [0.024, 8.314, -7.24], [-2.076, 12.468, -5.89], [-6.243, 8.309, -5.893], [-6.259, 12.459, -5.923], [2.08, 8.312, -5.888], [-2.048, 4.165, -5.923], [-2.062, 8.315, -5.893], [-2.078, 10.389, -4.298], [-6.233, 6.233, -4.298], [-6.233, 10.389, -4.298], [2.078, 6.233, -4.298], [2.078, 10.389, -4.298], [-2.078, 6.233, -4.298], [0.0, 10.389, -2.695], [-4.156, 6.233, -2.695], [-4.156, 10.389, -2.695], [-4.156, 14.545, -2.695], [0.0, 2.078, -2.695], [0.0, 6.233, -2.695], [0.0, 12.467, -1.348], [-4.156, 8.311, -1.348], [-4.156, 12.467, -1.348], [0.0, 0.0, -1.348], [0.0, 4.156, -1.348], [0.0, 8.311, -1.348], [-2.078, 12.467, 0.0], [-6.233, 8.311, 0.0], [-6.233, 12.467, 0.0], [2.078, 8.311, 0.0], [-2.078, 4.156, 0.0], [-2.078, 8.311, 0.0], [-2.078, 10.389, 1.603], [-6.233, 6.233, 1.603], [-6.233, 10.389, 1.603], [2.078, 6.233, 1.603], [2.078, 10.389, 1.603], [-2.078, 6.233, 1.603], [0.0, 10.389, 3.206], [-4.156, 6.233, 3.206], [-4.156, 10.389, 3.206], [-4.156, 14.545, 3.206], [0.0, 2.078, 3.206], [0.0, 6.233, 3.206], [0.0, 12.467, 4.554], [-4.156, 8.311, 4.554], [-4.156, 12.467, 4.554], [0.0, 0.0, 4.554], [0.0, 4.156, 4.554], [0.0, 8.311, 4.554], [-2.032, 12.598, 6.033], [-6.248, 8.185, 5.966], [-6.211, 12.484, 5.923], [2.03, 8.243, 5.954], [-2.042, 3.91, 5.869], [-2.082, 8.26, 5.862], [0.899, 6.157, 7.279], [-3.729, 14.631, 7.418], [-6.181, 10.357, 7.453], [-2.107, 10.333, 7.433], [-4.604, 5.408, 7.87], [-2.014, 6.103, 7.438], [-1.977, 1.904, 7.768], [-0.129, 11.412, 8.878], [-5.749, 6.971, 9.501], [-4.175, 9.983, 9.348], [2.307, 6.195, 9.572], [0.6, 3.229, 9.491], [-0.977, 8.032, 9.582], [-0.218, 5.643, 10.602], [-3.348, 7.498, 10.647], [-6.694, 9.332, 10.702], [-1.696, 2.892, 10.695], [1.376, 8.436, 10.699], [-5.175, 12.128, 10.697], [-1.923, 10.343, 10.72], [-3.818, 14.868, 10.815], [-4.799, 4.751, 10.853], [-2.445, 5.175, 11.714], [0.784, 3.296, 11.704], [-4.3, 9.82, 11.724], [-1.052, 7.968, 11.73], [2.117, 6.112, 11.74], [-5.67, 6.998, 11.743], [-0.57, 0.532, 11.744], [-2.923, 12.585, 11.751], [0.337, 10.72, 11.887], [-4.985, 8.416, 12.49], [1.461, 4.704, 12.512], [-1.755, 6.567, 12.534], [-3.622, 11.199, 12.554], [0.095, 1.924, 12.558], [-3.157, 3.825, 12.576], [2.847, 7.488, 12.578], [-0.374, 9.337, 12.57], [-2.23, 13.953, 12.603], [-5.927, 10.724, 13.436], [-0.841, 4.249, 13.428], [0.547, 7.024, 13.453], [-2.684, 8.879, 13.441], [-7.311, 7.959, 13.458], [-4.532, 13.484, 13.464], [-4.051, 6.105, 13.455], [1.967, 9.772, 13.458], [-1.318, 11.658, 13.47], [2.841, 7.481, 14.374], [0.087, 1.958, 14.367], [-3.148, 3.796, 14.386], [-2.22, 13.964, 14.387], [1.463, 4.711, 14.345], [-1.756, 6.57, 14.357], [-4.989, 8.419, 14.346], [-0.375, 9.339, 14.385], [-3.618, 11.169, 14.364], [-0.597, 0.551, 15.264], [0.778, 3.334, 15.257], [-2.455, 5.185, 15.256], [-5.682, 7.032, 15.26], [2.157, 6.098, 15.258], [-1.067, 7.947, 15.259], [-4.303, 9.792, 15.249], [0.319, 10.722, 15.265], [-2.919, 12.57, 15.265], [-1.525, 2.869, 16.166], [-0.142, 5.636, 16.15], [-3.376, 7.491, 16.16], [-6.607, 9.336, 16.16], [1.236, 8.412, 16.163], [-1.99, 10.255, 16.166], [-5.229, 12.106, 16.165], [-4.762, 4.718, 16.18], [-3.839, 14.873, 16.172], [-0.604, 0.558, 17.068], [0.782, 3.336, 17.058], [-2.452, 5.182, 17.072], [-5.682, 7.035, 17.076], [2.168, 6.091, 17.07], [-1.07, 7.947, 17.067], [-4.3, 9.79, 17.069], [0.318, 10.722, 17.072], [-2.92, 12.565, 17.078], [0.089, 1.95, 17.963], [1.474, 4.708, 17.968], [-1.763, 6.57, 17.962], [-4.991, 8.413, 17.983], [2.858, 7.482, 17.963], [-0.375, 9.326, 17.967], [-3.607, 11.177, 17.974], [-3.144, 3.795, 17.965], [-2.222, 13.953, 17.977], [-0.834, 4.254, 18.868], [0.55, 7.024, 18.871], [-2.684, 8.874, 18.877], [-5.917, 10.716, 18.879], [1.932, 9.797, 18.856], [-1.304, 11.643, 18.881], [-4.531, 13.484, 18.879], [-4.069, 6.109, 18.881], [-7.295, 7.948, 18.88], [0.098, 1.944, 19.768], [1.473, 4.709, 19.772], [-1.759, 6.568, 19.771], [-4.984, 8.408, 19.791], [2.864, 7.483, 19.775], [-0.38, 9.333, 19.768], [-3.613, 11.18, 19.79], [-3.148, 3.794, 19.776], [-2.219, 13.95, 19.795], [0.777, 3.332, 20.669], [2.162, 6.082, 20.667], [-1.065, 7.947, 20.668], [-4.3, 9.796, 20.701], [-0.595, 0.574, 20.656], [0.305, 10.706, 20.656], [-2.919, 12.562, 20.696], [-2.449, 5.195, 20.668], [-5.68, 7.029, 20.698]]}}, {"contact_face": "(0001)", "contact_strains_percent": [4.0, -2.9], "area_angstrom2": 103.6, "formula": "Al24As49B96In22Sc61", "electron_barrier_eV": 0.32, "hole_barrier_eV": 1.04, "interface_energy_J_per_m2": 1.32, "rough_electron_barriers_at_the_semiconductors_upper_and_lower_faces_from_the_field_in_its_middle_eV": [0.62, 0.03], "depth_of_the_deepest_atom_whose_bonding_differs_from_the_bulks_angstrom": 5.8, "k_mesh": [4, 2, 1], "largest_force_eV_per_angstrom": 0.069, "relaxation_settled": true, "thickest_mixed_layer_angstrom": 1.2, "contact_atoms": 157, "contact_atoms_over_3.6_angstrom_from_the_semiconductors": 132, "structure_from_the_learned_potential": {"lattice_angstrom": [[4.156, 8.311, 0.0], [-8.311, 8.311, 0.0], [-2.763, -1.754, 39.493]], "species": ["B", "B", "B", "B", "B", "B", "B", "B", "B", "B", "B", "B", "B", "B", "B", "B", "B", "B", "B", "B", "B", "B", "B", "B", "Sc", "Sc", "Sc", "Sc", "Sc", "Sc", "Sc", "Sc", "Sc", "Sc", "Sc", "Sc", "As", "As", "As", "As", "As", "As", "As", "In", "In", "Sc", "In", "In", "Al", "Al", "Al", "Al", "Al", "Al", "As", "As", "As", "As", "As", "As", "In", "In", "In", "In", "In", "In", "As", "As", "As", "As", "As", "As", "Al", "Al", "Al", "Al", "Al", "Al", "As", "As", "As", "As", "As", "As", "In", "In", "In", "In", "In", "In", "As", "As", "As", "As", "As", "As", "Al", "Al", "Al", "Al", "Al", "Al", "As", "As", "As", "As", "As", "As", "In", "In", "In", "In", "In", "In", "As", "As", "As", "As", "As", "As", "Al", "Al", "Al", "Al", "Al", "Al", "As", "As", "As", "As", "As", "As", "Sc", "Sc", "Sc", "Sc", "Sc", "Sc", "Sc", "Sc", "Sc", "Sc", "Sc", "Sc", "B", "B", "B", "B", "B", "B", "B", "B", "B", "B", "B", "B", "B", "B", "B", "B", "B", "B", "B", "B", "B", "B", "B", "B", "Sc", "Sc", "Sc", "Sc", "Sc", "Sc", "Sc", "Sc", "Sc", "Sc", "Sc", "Sc", "B", "B", "B", "B", "B", "B", "B", "B", "B", "B", "B", "B", "B", "B", "B", "B", "B", "B", "B", "B", "B", "B", "B", "B", "Sc", "Sc", "Sc", "Sc", "Sc", "Sc", "Sc", "Sc", "Sc", "Sc", "Sc", "Sc", "B", "B", "B", "B", "B", "B", "B", "B", "B", "B", "B", "B", "B", "B", "B", "B", "B", "B", "B", "B", "B", "B", "B", "B", "Sc", "Sc", "Sc", "Sc", "Sc", "Sc", "Sc", "Sc", "Sc", "Sc", "Sc", "Sc"], "cartesian_positions_angstrom": [[-5.141, 11.803, -13.31], [-2.05, 11.785, -13.352], [-3.529, 10.873, -13.326], [0.059, 3.509, -13.287], [-6.637, 10.895, -13.278], [-8.034, 8.122, -13.282], [-3.43, 9.013, -13.32], [-0.32, 9.05, -13.321], [-4.93, 8.096, -13.32], [-3.158, 5.325, -13.33], [1.434, 6.27, -13.311], [-6.548, 9.024, -13.27], [-5.248, 13.664, -13.302], [-1.799, 8.115, -13.315], [2.807, 9.05, -13.279], [-3.766, 14.6, -13.288], [-0.047, 5.339, -13.284], [-2.161, 13.684, -13.321], [-0.426, 10.878, -13.311], [-1.677, 6.25, -13.318], [1.318, 8.133, -13.293], [-1.445, 2.595, -13.268], [-3.069, 3.508, -13.309], [-4.831, 6.281, -13.312], [-5.01, 9.927, -11.637], [0.156, 1.688, -11.577], [-0.189, 7.234, -11.622], [-0.584, 12.742, -11.722], [-3.582, 12.723, -11.614], [-1.976, 9.937, -11.6], [2.903, 7.192, -11.578], [-1.522, 4.436, -11.516], [-3.288, 7.115, -11.659], [1.15, 10.009, -11.624], [1.642, 4.44, -11.571], [-6.458, 7.214, -11.463], [-4.548, 8.071, -9.596], [-0.008, 0.067, -9.424], [-0.387, 9.166, -9.486], [0.328, 3.519, -9.468], [-4.418, 11.33, -9.473], [-3.366, 4.387, -9.513], [-4.169, 14.174, -9.366], [-1.686, 11.578, -9.082], [1.225, 6.151, -9.079], [-6.272, 9.795, -8.402], [2.014, 10.382, -8.61], [-1.812, 6.532, -9.053], [0.135, 13.299, -7.154], [-4.146, 7.56, -7.194], [-4.23, 12.667, -7.371], [-0.242, 0.657, -6.958], [-0.03, 3.334, -7.047], [-0.142, 7.901, -7.34], [-2.068, 12.437, -6.124], [-6.273, 8.315, -5.964], [-6.236, 12.46, -5.972], [1.871, 8.285, -5.882], [-2.049, 4.164, -5.893], [-2.136, 8.34, -5.935], [-2.078, 10.389, -4.298], [-6.233, 6.233, -4.298], [-6.233, 10.389, -4.298], [2.078, 6.233, -4.298], [2.078, 10.389, -4.298], [-2.078, 6.233, -4.298], [0.0, 10.389, -2.695], [-4.156, 6.233, -2.695], [-4.156, 10.389, -2.695], [-4.156, 14.545, -2.695], [0.0, 2.078, -2.695], [0.0, 6.233, -2.695], [0.0, 12.467, -1.348], [-4.156, 8.311, -1.348], [-4.156, 12.467, -1.348], [0.0, 0.0, -1.348], [0.0, 4.156, -1.348], [0.0, 8.311, -1.348], [-2.078, 12.467, 0.0], [-6.233, 8.311, 0.0], [-6.233, 12.467, 0.0], [2.078, 8.311, 0.0], [-2.078, 4.156, 0.0], [-2.078, 8.311, 0.0], [-2.078, 10.389, 1.603], [-6.233, 6.233, 1.603], [-6.233, 10.389, 1.603], [2.078, 6.233, 1.603], [2.078, 10.389, 1.603], [-2.078, 6.233, 1.603], [0.0, 10.389, 3.206], [-4.156, 6.233, 3.206], [-4.156, 10.389, 3.206], [-4.156, 14.545, 3.206], [0.0, 2.078, 3.206], [0.0, 6.233, 3.206], [0.0, 12.467, 4.554], [-4.156, 8.311, 4.554], [-4.156, 12.467, 4.554], [0.0, 0.0, 4.554], [0.0, 4.156, 4.554], [0.0, 8.311, 4.554], [-2.068, 12.355, 5.891], [-6.233, 8.295, 5.868], [-6.243, 12.574, 5.884], [2.068, 8.301, 5.914], [-2.079, 4.15, 5.949], [-2.069, 8.308, 5.918], [-6.222, 10.446, 7.346], [-2.094, 14.47, 7.378], [1.996, 10.352, 7.546], [-2.012, 6.255, 7.55], [1.999, 6.287, 7.607], [-1.998, 10.326, 7.61], [0.051, 2.104, 8.962], [-4.204, 6.187, 9.0], [-4.221, 10.427, 9.016], [-4.106, 14.495, 9.043], [-0.032, 6.36, 9.315], [0.032, 10.237, 9.322], [-4.377, 8.302, 10.228], [-8.099, 8.329, 10.228], [-0.014, 4.127, 10.354], [-4.135, 4.15, 10.39], [-4.166, 12.449, 10.448], [0.0, 8.281, 11.124], [-2.033, 12.236, 11.775], [2.005, 4.252, 11.78], [-6.24, 8.306, 11.809], [-2.056, 4.105, 11.807], [2.654, 8.412, 11.835], [-2.664, 8.274, 11.835], [0.153, 5.394, 13.741], [-0.182, 11.019, 13.748], [-3.248, 10.918, 13.785], [-1.238, 2.567, 13.81], [-6.4, 10.863, 13.817], [-5.066, 13.794, 13.803], [-7.877, 8.207, 13.832], [-4.61, 8.21, 13.834], [-2.947, 5.542, 13.83], [-1.926, 13.867, 13.842], [1.458, 8.196, 13.966], [-1.474, 8.206, 13.972], [0.281, 3.577, 15.477], [-4.906, 11.898, 15.482], [-0.298, 12.831, 15.489], [-3.418, 12.818, 15.489], [-4.788, 10.041, 15.507], [-2.836, 3.6, 15.517], [0.38, 1.718, 15.52], [-3.538, 14.683, 15.513], [-1.338, 4.497, 15.522], [1.774, 4.489, 15.52], [-1.791, 11.917, 15.521], [1.656, 6.318, 15.526], [-1.67, 10.087, 15.531], [-4.553, 6.382, 15.535], [-1.432, 6.326, 15.546], [1.416, 10.08, 15.544], [-6.29, 9.109, 15.566], [-6.193, 7.308, 15.57], [3.144, 7.269, 15.58], [-3.16, 9.141, 15.584], [3.045, 9.122, 15.592], [-3.064, 7.291, 15.596], [0.044, 7.232, 15.614], [-0.06, 9.175, 15.616], [0.17, 5.416, 17.33], [-6.412, 10.977, 17.315], [-4.679, 8.213, 17.342], [-2.949, 5.431, 17.329], [-1.218, 2.672, 17.327], [-7.803, 8.206, 17.34], [-1.913, 13.75, 17.318], [-0.182, 10.998, 17.332], [1.549, 8.204, 17.349], [-5.027, 13.735, 17.319], [-3.298, 10.991, 17.321], [-1.562, 8.211, 17.349], [1.673, 6.355, 19.094], [-4.908, 11.9, 19.087], [-3.174, 9.136, 19.096], [-1.444, 6.357, 19.097], [0.289, 3.585, 19.091], [-6.293, 9.133, 19.091], [-4.561, 6.36, 19.091], [-2.828, 3.59, 19.095], [3.057, 9.133, 19.096], [-3.523, 14.669, 19.088], [-1.792, 11.905, 19.092], [-0.058, 9.135, 19.099], [1.78, 4.508, 19.092], [-4.8, 10.056, 19.089], [-3.068, 7.282, 19.098], [-1.338, 4.511, 19.097], [0.394, 1.742, 19.091], [-6.187, 7.281, 19.092], [-0.3, 12.828, 19.093], [1.433, 10.056, 19.097], [3.163, 7.278, 19.096], [-3.415, 12.825, 19.088], [-1.684, 10.059, 19.096], [0.048, 7.278, 19.1], [0.168, 5.438, 20.869], [-6.412, 10.98, 20.865], [-4.681, 8.21, 20.865], [-2.948, 5.439, 20.869], [-1.217, 2.669, 20.87], [-7.798, 8.209, 20.865], [-1.911, 13.75, 20.865], [-0.177, 10.982, 20.869], [1.553, 8.21, 20.869], [-5.028, 13.75, 20.866], [-3.295, 10.982, 20.866], [-1.562, 8.21, 20.869], [1.671, 6.364, 22.64], [-4.908, 11.903, 22.635], [-3.174, 9.132, 22.634], [-1.442, 6.363, 22.641], [0.288, 3.593, 22.639], [-6.294, 9.131, 22.633], [-4.559, 6.36, 22.634], [-2.826, 3.592, 22.641], [3.057, 9.132, 22.641], [-3.524, 14.671, 22.634], [-1.788, 11.902, 22.635], [-0.056, 9.133, 22.642], [1.779, 4.516, 22.638], [-4.802, 10.054, 22.633], [-3.067, 7.284, 22.636], [-1.335, 4.515, 22.641], [0.394, 1.742, 22.638], [-6.188, 7.282, 22.633], [-0.296, 12.824, 22.637], [1.436, 10.055, 22.643], [3.163, 7.285, 22.64], [-3.416, 12.826, 22.635], [-1.682, 10.055, 22.637], [0.05, 7.286, 22.643], [0.17, 5.449, 24.411], [-6.415, 10.984, 24.396], [-4.683, 8.205, 24.389], [-2.943, 5.44, 24.402], [-1.211, 2.67, 24.41], [-7.804, 8.206, 24.401], [-1.911, 13.748, 24.394], [-0.17, 10.979, 24.406], [1.555, 8.214, 24.42], [-5.035, 13.756, 24.404], [-3.296, 10.98, 24.393], [-1.558, 8.215, 24.406]]}, "structure_relaxed_in_r2scan": {"lattice_angstrom": [[4.156, 8.311, 0.0], [-8.311, 8.311, 0.0], [-2.789, -1.785, 39.434]], "species": ["B", "B", "B", "B", "B", "B", "B", "B", "B", "B", "B", "B", "B", "B", "B", "B", "B", "B", "B", "B", "B", "B", "B", "B", "Sc", "Sc", "Sc", "Sc", "Sc", "Sc", "Sc", "Sc", "Sc", "Sc", "Sc", "Sc", "As", "As", "As", "As", "As", "As", "As", "In", "In", "Sc", "In", "In", "Al", "Al", "Al", "Al", "Al", "Al", "As", "As", "As", "As", "As", "As", "In", "In", "In", "In", "In", "In", "As", "As", "As", "As", "As", "As", "Al", "Al", "Al", "Al", "Al", "Al", "As", "As", "As", "As", "As", "As", "In", "In", "In", "In", "In", "In", "As", "As", "As", "As", "As", "As", "Al", "Al", "Al", "Al", "Al", "Al", "As", "As", "As", "As", "As", "As", "In", "In", "In", "In", "In", "In", "As", "As", "As", "As", "As", "As", "Al", "Al", "Al", "Al", "Al", "Al", "As", "As", "As", "As", "As", "As", "Sc", "Sc", "Sc", "Sc", "Sc", "Sc", "Sc", "Sc", "Sc", "Sc", "Sc", "Sc", "B", "B", "B", "B", "B", "B", "B", "B", "B", "B", "B", "B", "B", "B", "B", "B", "B", "B", "B", "B", "B", "B", "B", "B", "Sc", "Sc", "Sc", "Sc", "Sc", "Sc", "Sc", "Sc", "Sc", "Sc", "Sc", "Sc", "B", "B", "B", "B", "B", "B", "B", "B", "B", "B", "B", "B", "B", "B", "B", "B", "B", "B", "B", "B", "B", "B", "B", "B", "Sc", "Sc", "Sc", "Sc", "Sc", "Sc", "Sc", "Sc", "Sc", "Sc", "Sc", "Sc", "B", "B", "B", "B", "B", "B", "B", "B", "B", "B", "B", "B", "B", "B", "B", "B", "B", "B", "B", "B", "B", "B", "B", "B", "Sc", "Sc", "Sc", "Sc", "Sc", "Sc", "Sc", "Sc", "Sc", "Sc", "Sc", "Sc"], "cartesian_positions_angstrom": [[-5.114, 11.828, -13.289], [-2.025, 11.831, -13.32], [-3.507, 10.91, -13.302], [0.081, 3.535, -13.281], [-6.613, 10.918, -13.264], [-8.015, 8.14, -13.269], [-3.404, 9.061, -13.304], [-0.276, 9.08, -13.292], [-4.908, 8.133, -13.3], [-3.139, 5.363, -13.313], [1.456, 6.296, -13.303], [-6.521, 9.05, -13.251], [-5.229, 13.687, -13.288], [-1.769, 8.149, -13.305], [2.831, 9.072, -13.258], [-3.745, 14.618, -13.269], [-0.027, 5.37, -13.274], [-2.137, 13.702, -13.29], [-0.385, 10.914, -13.274], [-1.65, 6.285, -13.314], [1.345, 8.155, -13.273], [-1.424, 2.616, -13.244], [-3.036, 3.532, -13.281], [-4.803, 6.307, -13.298], [-4.977, 9.947, -11.632], [0.188, 1.696, -11.606], [-0.177, 7.267, -11.642], [-0.531, 12.787, -11.708], [-3.59, 12.741, -11.605], [-1.908, 9.972, -11.629], [2.916, 7.205, -11.587], [-1.501, 4.479, -11.562], [-3.273, 7.189, -11.7], [1.194, 10.026, -11.572], [1.632, 4.444, -11.598], [-6.431, 7.24, -11.502], [-4.583, 7.982, -9.589], [-0.1, 0.166, -9.421], [-0.443, 9.183, -9.434], [0.314, 3.472, -9.488], [-4.49, 11.372, -9.424], [-3.298, 4.232, -9.496], [-4.232, 14.235, -9.347], [-1.748, 11.658, -9.202], [1.191, 6.161, -9.112], [-6.264, 9.74, -8.429], [1.844, 10.333, -8.32], [-1.888, 6.518, -9.117], [0.165, 13.251, -7.169], [-4.132, 7.51, -7.18], [-4.232, 12.709, -7.35], [-0.213, 0.67, -6.911], [-0.022, 3.301, -7.057], [-0.176, 7.803, -7.333], [-2.07, 12.45, -6.114], [-6.241, 8.302, -5.959], [-6.244, 12.465, -5.96], [1.872, 8.27, -5.891], [-2.031, 4.158, -5.877], [-2.13, 8.32, -5.928], [-2.078, 10.389, -4.298], [-6.233, 6.233, -4.298], [-6.233, 10.389, -4.298], [2.078, 6.233, -4.298], [2.078, 10.389, -4.298], [-2.078, 6.233, -4.298], [0.0, 10.389, -2.695], [-4.156, 6.233, -2.695], [-4.156, 10.389, -2.695], [-4.156, 14.545, -2.695], [0.0, 2.078, -2.695], [0.0, 6.233, -2.695], [0.0, 12.467, -1.348], [-4.156, 8.311, -1.348], [-4.156, 12.467, -1.348], [0.0, 0.0, -1.348], [0.0, 4.156, -1.348], [0.0, 8.311, -1.348], [-2.078, 12.467, 0.0], [-6.233, 8.311, 0.0], [-6.233, 12.467, 0.0], [2.078, 8.311, 0.0], [-2.078, 4.156, 0.0], [-2.078, 8.311, 0.0], [-2.078, 10.389, 1.603], [-6.233, 6.233, 1.603], [-6.233, 10.389, 1.603], [2.078, 6.233, 1.603], [2.078, 10.389, 1.603], [-2.078, 6.233, 1.603], [0.0, 10.389, 3.206], [-4.156, 6.233, 3.206], [-4.156, 10.389, 3.206], [-4.156, 14.545, 3.206], [0.0, 2.078, 3.206], [0.0, 6.233, 3.206], [0.0, 12.467, 4.554], [-4.156, 8.311, 4.554], [-4.156, 12.467, 4.554], [0.0, 0.0, 4.554], [0.0, 4.156, 4.554], [0.0, 8.311, 4.554], [-2.07, 12.362, 5.892], [-6.233, 8.3, 5.866], [-6.241, 12.583, 5.878], [2.069, 8.31, 5.914], [-2.079, 4.152, 5.949], [-2.069, 8.314, 5.919], [-6.217, 10.455, 7.348], [-2.091, 14.477, 7.393], [1.999, 10.357, 7.566], [-2.013, 6.259, 7.562], [1.999, 6.292, 7.613], [-1.986, 10.332, 7.624], [0.064, 2.114, 8.96], [-4.205, 6.189, 9.009], [-4.218, 10.427, 9.012], [-4.11, 14.516, 9.049], [-0.027, 6.368, 9.318], [0.033, 10.219, 9.339], [-4.375, 8.307, 10.24], [-8.107, 8.348, 10.247], [-0.003, 4.134, 10.36], [-4.135, 4.142, 10.393], [-4.162, 12.455, 10.435], [-0.004, 8.245, 11.216], [-2.042, 12.239, 11.766], [2.025, 4.28, 11.775], [-6.238, 8.302, 11.809], [-2.045, 4.13, 11.79], [2.636, 8.492, 11.835], [-2.653, 8.291, 11.834], [0.17, 5.411, 13.778], [-0.188, 11.0, 13.783], [-3.243, 10.928, 13.822], [-1.244, 2.589, 13.834], [-6.397, 10.892, 13.834], [-5.063, 13.786, 13.845], [-7.86, 8.215, 13.882], [-4.619, 8.214, 13.884], [-2.93, 5.514, 13.86], [-1.923, 13.834, 13.864], [1.479, 8.192, 13.968], [-1.486, 8.203, 13.975], [0.284, 3.583, 15.47], [-4.905, 11.9, 15.484], [-0.296, 12.829, 15.48], [-3.414, 12.821, 15.49], [-4.788, 10.042, 15.498], [-2.832, 3.593, 15.51], [0.388, 1.722, 15.502], [-3.532, 14.687, 15.502], [-1.335, 4.506, 15.516], [1.781, 4.495, 15.519], [-1.791, 11.916, 15.519], [1.662, 6.332, 15.528], [-1.672, 10.078, 15.526], [-4.555, 6.387, 15.51], [-1.434, 6.342, 15.543], [1.425, 10.069, 15.538], [-6.291, 9.113, 15.56], [-6.187, 7.307, 15.564], [3.151, 7.277, 15.581], [-3.16, 9.138, 15.586], [3.044, 9.124, 15.589], [-3.056, 7.294, 15.591], [0.049, 7.251, 15.612], [-0.056, 9.159, 15.604], [0.166, 5.422, 17.326], [-6.41, 10.973, 17.311], [-4.678, 8.21, 17.34], [-2.951, 5.436, 17.326], [-1.214, 2.667, 17.322], [-7.8, 8.208, 17.339], [-1.911, 13.752, 17.313], [-0.175, 10.988, 17.324], [1.553, 8.204, 17.346], [-5.027, 13.739, 17.316], [-3.295, 10.985, 17.315], [-1.561, 8.209, 17.349], [1.673, 6.356, 19.077], [-4.908, 11.901, 19.071], [-3.173, 9.134, 19.087], [-1.443, 6.359, 19.081], [0.289, 3.588, 19.071], [-6.291, 9.132, 19.083], [-4.562, 6.363, 19.072], [-2.827, 3.59, 19.077], [3.059, 9.131, 19.086], [-3.522, 14.671, 19.07], [-1.791, 11.904, 19.078], [-0.057, 9.136, 19.088], [1.782, 4.508, 19.076], [-4.8, 10.054, 19.069], [-3.069, 7.285, 19.088], [-1.337, 4.51, 19.078], [0.396, 1.741, 19.073], [-6.186, 7.283, 19.083], [-0.299, 12.824, 19.072], [1.434, 10.055, 19.079], [3.164, 7.28, 19.085], [-3.413, 12.822, 19.071], [-1.683, 10.058, 19.077], [0.048, 7.278, 19.089], [0.169, 5.438, 20.847], [-6.412, 10.976, 20.84], [-4.679, 8.207, 20.847], [-2.949, 5.436, 20.84], [-1.215, 2.665, 20.843], [-7.799, 8.207, 20.846], [-1.91, 13.749, 20.84], [-0.177, 10.977, 20.844], [1.554, 8.207, 20.851], [-5.028, 13.747, 20.84], [-3.295, 10.978, 20.841], [-1.562, 8.208, 20.85], [1.671, 6.361, 22.606], [-4.908, 11.902, 22.606], [-3.173, 9.132, 22.61], [-1.442, 6.362, 22.61], [0.287, 3.59, 22.607], [-6.293, 9.132, 22.607], [-4.559, 6.362, 22.605], [-2.825, 3.591, 22.606], [3.058, 9.132, 22.612], [-3.523, 14.67, 22.603], [-1.788, 11.899, 22.604], [-0.056, 9.132, 22.613], [1.778, 4.514, 22.609], [-4.801, 10.053, 22.603], [-3.067, 7.284, 22.609], [-1.336, 4.513, 22.606], [0.395, 1.74, 22.606], [-6.187, 7.281, 22.606], [-0.295, 12.823, 22.606], [1.436, 10.053, 22.609], [3.163, 7.281, 22.614], [-3.417, 12.824, 22.605], [-1.682, 10.055, 22.608], [0.051, 7.282, 22.614], [0.17, 5.438, 24.369], [-6.416, 10.979, 24.356], [-4.682, 8.208, 24.354], [-2.941, 5.438, 24.35], [-1.212, 2.666, 24.368], [-7.805, 8.201, 24.357], [-1.909, 13.746, 24.348], [-0.17, 10.976, 24.356], [1.553, 8.209, 24.373], [-5.035, 13.748, 24.359], [-3.298, 10.98, 24.351], [-1.554, 8.208, 24.37]]}}, {"contact_face": "(10-11)", "contact_strains_percent": [4.3, -1.4], "area_angstrom2": 86.3, "formula": "Al20As46B68In21Sc37", "electron_barrier_eV": 0.47, "hole_barrier_eV": 0.89, "interface_energy_J_per_m2": 1.47, "rough_electron_barriers_at_the_semiconductors_upper_and_lower_faces_from_the_field_in_its_middle_eV": [0.35, 0.58], "k_mesh": [4, 4, 1], "largest_force_eV_per_angstrom": 0.074, "relaxation_settled": true, "thickest_mixed_layer_angstrom": 1.5, "contact_atoms": 105, "contact_atoms_over_3.6_angstrom_from_the_semiconductors": 61, "structure_from_the_learned_potential": {"lattice_angstrom": [[4.156, 8.311, 0.0], [-8.311, 4.156, 0.0], [-2.169, 0.157, 38.383]], "species": ["B", "B", "B", "B", "B", "B", "Sc", "Sc", "Sc", "Sc", "Sc", "Sc", "B", "B", "B", "B", "B", "B", "B", "B", "B", "B", "B", "B", "Sc", "Sc", "Sc", "Sc", "Sc", "Sc", "B", "B", "B", "B", "As", "As", "As", "As", "As", "Sc", "In", "In", "In", "In", "In", "As", "As", "As", "As", "As", "In", "Al", "Al", "Al", "Al", "Al", "As", "As", "As", "As", "As", "In", "In", "In", "In", "In", "As", "As", "As", "As", "As", "Al", "Al", "Al", "Al", "Al", "As", "As", "As", "As", "As", "In", "In", "In", "In", "In", "As", "As", "As", "As", "As", "Al", "Al", "Al", "Al", "Al", "As", "As", "As", "As", "As", "In", "In", "In", "In", "In", "As", "As", "As", "As", "As", "Al", "Al", "Al", "Al", "As", "Al", "As", "As", "As", "As", "As", "B", "B", "B", "B", "Sc", "Sc", "Sc", "Sc", "Sc", "Sc", "B", "B", "B", "B", "B", "B", "B", "B", "B", "B", "B", "B", "Sc", "Sc", "Sc", "Sc", "Sc", "Sc", "B", "B", "B", "B", "B", "B", "B", "B", "B", "B", "B", "B", "Sc", "Sc", "Sc", "Sc", "Sc", "Sc", "B", "B", "B", "B", "B", "B", "B", "B", "B", "B", "B", "B", "Sc", "Sc", "Sc", "Sc", "Sc", "Sc", "B", "B", "B", "B", "B", "B"], "cartesian_positions_angstrom": [[-8.634, 3.645, -16.433], [-5.867, 2.26, -16.4], [-3.1, 0.888, -16.41], [-2.406, 5.727, -16.405], [-5.17, 7.114, -16.421], [0.369, 4.343, -16.403], [-6.357, 4.765, -16.105], [-0.118, 6.869, -16.096], [-5.634, 9.623, -16.102], [-3.574, 3.389, -16.059], [-2.879, 8.242, -16.062], [-0.797, 2.006, -16.056], [2.208, 8.028, -15.726], [-3.342, 10.764, -15.71], [-1.259, 4.544, -15.682], [-0.574, 9.395, -15.677], [-4.036, 5.916, -15.691], [-6.819, 7.307, -15.695], [1.663, 6.922, -14.44], [-4.634, 4.95, -14.353], [-1.744, 3.568, -14.339], [-7.211, 6.263, -14.32], [-1.085, 8.354, -14.244], [-3.852, 9.77, -14.23], [-8.529, 3.892, -13.931], [-5.773, 2.531, -13.869], [-2.25, 6.033, -13.869], [0.564, 4.683, -13.868], [-5.051, 7.383, -13.932], [-2.974, 1.066, -13.882], [0.028, 7.067, -13.721], [-5.508, 9.892, -13.72], [-6.17, 5.093, -13.699], [-2.741, 8.563, -13.611], [-3.446, 3.715, -13.216], [-0.606, 2.347, -13.148], [1.816, 7.093, -12.288], [-6.795, 4.325, -11.823], [-3.418, 7.425, -11.813], [-4.032, 9.994, -11.736], [-0.864, 8.456, -11.728], [-1.957, 2.708, -10.458], [-2.126, 5.588, -10.155], [1.795, 5.288, -10.048], [-6.274, 6.476, -10.167], [-4.134, 10.353, -8.842], [-3.864, 2.199, -8.522], [-0.098, 6.246, -8.556], [-0.082, 2.098, -8.624], [-4.181, 6.18, -8.576], [-1.671, 10.68, -10.125], [-4.189, 4.194, -7.138], [-4.092, 8.325, -7.322], [-0.05, -0.032, -7.369], [-0.02, 4.144, -7.192], [0.045, 8.364, -7.26], [-6.319, 4.138, -5.922], [-6.187, 8.319, -5.939], [2.101, 8.296, -5.922], [-2.086, 4.168, -5.852], [-2.047, 8.322, -5.935], [-2.078, 10.389, -4.298], [-6.233, 6.233, -4.298], [2.078, 6.233, -4.298], [-2.078, 2.078, -4.298], [-2.078, 6.233, -4.298], [-4.156, 2.078, -2.695], [-4.156, 6.233, -2.695], [-4.156, 10.389, -2.695], [0.0, 2.078, -2.695], [0.0, 6.233, -2.695], [-4.156, 4.156, -1.348], [-4.156, 8.311, -1.348], [0.0, 0.0, -1.348], [0.0, 4.156, -1.348], [0.0, 8.311, -1.348], [-6.233, 4.156, 0.0], [-6.233, 8.311, 0.0], [2.078, 8.311, 0.0], [-2.078, 4.156, 0.0], [-2.078, 8.311, 0.0], [-2.078, 10.389, 1.603], [-6.233, 6.233, 1.603], [2.078, 6.233, 1.603], [-2.078, 2.078, 1.603], [-2.078, 6.233, 1.603], [-4.156, 2.078, 3.206], [-4.156, 6.233, 3.206], [-4.156, 10.389, 3.206], [0.0, 2.078, 3.206], [0.0, 6.233, 3.206], [-4.156, 4.156, 4.554], [-4.156, 8.311, 4.554], [0.0, 0.0, 4.554], [0.0, 4.156, 4.554], [0.0, 8.311, 4.554], [-6.255, 4.182, 5.958], [-6.226, 8.247, 5.858], [2.107, 8.285, 5.955], [-2.068, 4.114, 5.901], [-2.107, 8.387, 5.891], [-2.09, 6.265, 7.372], [2.028, 6.114, 7.462], [-6.199, 6.267, 7.566], [-2.221, 10.43, 7.576], [-1.94, 2.068, 7.576], [-0.019, 10.27, 8.966], [-0.072, 6.235, 9.014], [-4.058, 6.214, 9.082], [0.158, 2.406, 9.262], [-4.381, 10.282, 9.282], [-4.006, 4.023, 10.214], [0.39, 8.229, 10.295], [-3.922, 8.209, 10.543], [-0.255, 4.421, 10.637], [2.784, 7.625, 10.975], [0.173, 1.159, 11.416], [-2.236, 3.217, 11.64], [-5.779, 4.44, 11.705], [-1.76, 8.119, 11.716], [0.497, 5.714, 12.941], [-4.928, 8.476, 12.945], [-2.215, 7.071, 13.472], [-2.908, 2.3, 13.519], [-5.727, 3.644, 13.549], [-0.125, 0.974, 13.597], [-3.411, 4.815, 13.632], [2.914, 7.024, 13.654], [0.104, 8.39, 13.704], [-6.191, 6.161, 13.722], [-0.618, 3.377, 13.737], [-2.597, 9.778, 13.733], [-4.525, 2.518, 14.103], [-1.776, 1.12, 14.114], [1.666, 4.492, 14.106], [-3.758, 7.244, 14.116], [-1.179, 5.939, 14.137], [-7.34, 3.888, 14.178], [-4.358, 6.308, 15.498], [-1.593, 4.918, 15.504], [1.191, 3.535, 15.501], [1.855, 8.379, 15.513], [-0.882, 9.782, 15.53], [-3.69, 11.148, 15.54], [0.716, 6.068, 15.865], [-4.822, 8.843, 15.866], [-2.044, 7.469, 15.906], [-5.524, 3.989, 15.917], [-2.754, 2.615, 15.922], [0.002, 1.212, 15.949], [-3.226, 5.117, 16.225], [-5.99, 6.504, 16.228], [-0.455, 3.739, 16.23], [0.234, 8.58, 16.238], [2.995, 7.188, 16.238], [-2.535, 9.963, 16.244], [-3.049, 8.937, 17.674], [-3.737, 4.098, 17.682], [2.487, 6.158, 17.66], [-6.502, 5.485, 17.685], [-0.273, 7.549, 17.672], [-0.963, 2.718, 17.687], [1.332, 3.842, 18.022], [-3.523, 11.452, 18.035], [-1.443, 5.226, 18.024], [2.016, 8.684, 18.029], [-4.211, 6.611, 18.023], [-0.75, 10.072, 18.037], [-4.687, 9.119, 18.379], [-5.375, 4.282, 18.397], [0.852, 6.347, 18.377], [0.167, 1.512, 18.399], [-1.917, 7.737, 18.389], [-2.606, 2.9, 18.397], [-5.194, 8.1, 19.814], [-5.885, 3.262, 19.826], [0.345, 5.329, 19.807], [-0.345, 0.486, 19.812], [-2.426, 6.716, 19.813], [-3.115, 1.876, 19.824], [-0.819, 3.01, 20.179], [2.646, 6.466, 20.166], [-3.589, 4.395, 20.182], [-0.128, 7.856, 20.168], [-6.358, 5.777, 20.178], [-2.899, 9.242, 20.179], [1.481, 4.131, 20.52], [-3.367, 11.748, 20.533], [-1.294, 5.518, 20.525], [2.167, 8.984, 20.525], [-4.066, 6.904, 20.529], [-0.599, 10.376, 20.542]]}, "structure_relaxed_in_r2scan": {"lattice_angstrom": [[4.156, 8.311, 0.0], [-8.311, 4.156, 0.0], [-2.189, 0.133, 38.361]], "species": ["B", "B", "B", "B", "B", "B", "Sc", "Sc", "Sc", "Sc", "Sc", "Sc", "B", "B", "B", "B", "B", "B", "B", "B", "B", "B", "B", "B", "Sc", "Sc", "Sc", "Sc", "Sc", "Sc", "B", "B", "B", "B", "As", "As", "As", "As", "As", "Sc", "In", "In", "In", "In", "In", "As", "As", "As", "As", "As", "In", "Al", "Al", "Al", "Al", "Al", "As", "As", "As", "As", "As", "In", "In", "In", "In", "In", "As", "As", "As", "As", "As", "Al", "Al", "Al", "Al", "Al", "As", "As", "As", "As", "As", "In", "In", "In", "In", "In", "As", "As", "As", "As", "As", "Al", "Al", "Al", "Al", "Al", "As", "As", "As", "As", "As", "In", "In", "In", "In", "In", "As", "As", "As", "As", "As", "Al", "Al", "Al", "Al", "As", "Al", "As", "As", "As", "As", "As", "B", "B", "B", "B", "Sc", "Sc", "Sc", "Sc", "Sc", "Sc", "B", "B", "B", "B", "B", "B", "B", "B", "B", "B", "B", "B", "Sc", "Sc", "Sc", "Sc", "Sc", "Sc", "B", "B", "B", "B", "B", "B", "B", "B", "B", "B", "B", "B", "Sc", "Sc", "Sc", "Sc", "Sc", "Sc", "B", "B", "B", "B", "B", "B", "B", "B", "B", "B", "B", "B", "Sc", "Sc", "Sc", "Sc", "Sc", "Sc", "B", "B", "B", "B", "B", "B"], "cartesian_positions_angstrom": [[-8.626, 3.668, -16.412], [-5.853, 2.28, -16.399], [-3.086, 0.912, -16.376], [-2.394, 5.744, -16.393], [-5.169, 7.122, -16.414], [0.375, 4.357, -16.385], [-6.357, 4.757, -16.088], [-0.112, 6.866, -16.089], [-5.645, 9.624, -16.08], [-3.566, 3.39, -16.037], [-2.875, 8.239, -16.049], [-0.796, 2.006, -16.029], [2.201, 8.022, -15.712], [-3.323, 10.782, -15.692], [-1.257, 4.545, -15.689], [-0.572, 9.402, -15.675], [-4.028, 5.929, -15.696], [-6.809, 7.318, -15.695], [1.655, 6.92, -14.42], [-4.627, 4.952, -14.351], [-1.74, 3.579, -14.327], [-7.206, 6.262, -14.326], [-1.083, 8.363, -14.271], [-3.852, 9.762, -14.257], [-8.517, 3.873, -13.932], [-5.795, 2.522, -13.887], [-2.251, 6.042, -13.869], [0.565, 4.694, -13.856], [-5.044, 7.385, -13.912], [-2.972, 1.061, -13.852], [0.001, 7.054, -13.732], [-5.504, 9.875, -13.71], [-6.158, 5.107, -13.683], [-2.752, 8.55, -13.626], [-3.45, 3.706, -13.217], [-0.59, 2.335, -13.152], [1.882, 7.119, -12.254], [-6.825, 4.332, -11.802], [-3.372, 7.404, -11.817], [-4.05, 9.95, -11.751], [-0.87, 8.511, -11.749], [-1.969, 2.62, -10.454], [-2.135, 5.486, -10.213], [1.795, 5.297, -10.045], [-6.299, 6.501, -10.141], [-4.127, 10.352, -8.812], [-3.888, 2.175, -8.493], [-0.118, 6.253, -8.58], [-0.091, 2.075, -8.587], [-4.162, 6.179, -8.591], [-1.697, 10.718, -10.092], [-4.194, 4.197, -7.146], [-4.095, 8.307, -7.329], [-0.043, -0.042, -7.349], [-0.028, 4.148, -7.207], [0.024, 8.346, -7.252], [-6.312, 4.143, -5.9], [-6.195, 8.319, -5.932], [2.091, 8.296, -5.908], [-2.089, 4.167, -5.847], [-2.063, 8.318, -5.912], [-2.078, 10.389, -4.298], [-6.233, 6.233, -4.298], [2.078, 6.233, -4.298], [-2.078, 2.078, -4.298], [-2.078, 6.233, -4.298], [-4.156, 2.078, -2.695], [-4.156, 6.233, -2.695], [-4.156, 10.389, -2.695], [0.0, 2.078, -2.695], [0.0, 6.233, -2.695], [-4.156, 4.156, -1.348], [-4.156, 8.311, -1.348], [0.0, 0.0, -1.348], [0.0, 4.156, -1.348], [0.0, 8.311, -1.348], [-6.233, 4.156, 0.0], [-6.233, 8.311, 0.0], [2.078, 8.311, 0.0], [-2.078, 4.156, 0.0], [-2.078, 8.311, 0.0], [-2.078, 10.389, 1.603], [-6.233, 6.233, 1.603], [2.078, 6.233, 1.603], [-2.078, 2.078, 1.603], [-2.078, 6.233, 1.603], [-4.156, 2.078, 3.206], [-4.156, 6.233, 3.206], [-4.156, 10.389, 3.206], [0.0, 2.078, 3.206], [0.0, 6.233, 3.206], [-4.156, 4.156, 4.554], [-4.156, 8.311, 4.554], [0.0, 0.0, 4.554], [0.0, 4.156, 4.554], [0.0, 8.311, 4.554], [-6.251, 4.187, 5.949], [-6.226, 8.246, 5.854], [2.109, 8.283, 5.955], [-2.065, 4.114, 5.899], [-2.102, 8.381, 5.881], [-2.089, 6.267, 7.379], [2.05, 6.106, 7.474], [-6.204, 6.27, 7.578], [-2.205, 10.427, 7.562], [-1.929, 2.07, 7.581], [-0.001, 10.293, 8.958], [-0.063, 6.243, 9.008], [-4.054, 6.224, 9.083], [0.154, 2.412, 9.284], [-4.349, 10.282, 9.284], [-3.992, 4.045, 10.217], [0.375, 8.244, 10.279], [-3.928, 8.206, 10.565], [-0.279, 4.438, 10.657], [2.753, 7.599, 10.954], [0.167, 1.101, 11.41], [-2.24, 3.194, 11.639], [-5.797, 4.41, 11.673], [-1.748, 8.154, 11.698], [0.492, 5.731, 12.949], [-4.926, 8.496, 12.948], [-2.211, 7.083, 13.459], [-2.908, 2.32, 13.528], [-5.721, 3.672, 13.554], [-0.126, 0.983, 13.598], [-3.41, 4.825, 13.628], [2.92, 7.064, 13.669], [0.101, 8.412, 13.723], [-6.186, 6.171, 13.728], [-0.617, 3.395, 13.741], [-2.581, 9.797, 13.725], [-4.517, 2.546, 14.125], [-1.772, 1.146, 14.137], [1.662, 4.502, 14.114], [-3.755, 7.262, 14.118], [-1.184, 5.941, 14.141], [-7.33, 3.919, 14.213], [-4.365, 6.308, 15.492], [-1.598, 4.92, 15.515], [1.184, 3.527, 15.501], [1.854, 8.391, 15.509], [-0.895, 9.776, 15.513], [-3.692, 11.163, 15.539], [0.722, 6.085, 15.857], [-4.818, 8.862, 15.853], [-2.039, 7.489, 15.894], [-5.523, 4.004, 15.909], [-2.756, 2.625, 15.92], [0.004, 1.221, 15.943], [-3.225, 5.129, 16.233], [-5.991, 6.513, 16.224], [-0.458, 3.74, 16.226], [0.236, 8.586, 16.242], [2.991, 7.19, 16.231], [-2.544, 9.976, 16.232], [-3.052, 8.944, 17.66], [-3.74, 4.11, 17.666], [2.48, 6.165, 17.66], [-6.511, 5.486, 17.672], [-0.277, 7.555, 17.656], [-0.964, 2.717, 17.678], [1.326, 3.843, 18.023], [-3.527, 11.456, 18.029], [-1.447, 5.222, 18.016], [2.014, 8.687, 18.022], [-4.215, 6.61, 18.008], [-0.75, 10.082, 18.03], [-4.69, 9.126, 18.374], [-5.383, 4.285, 18.387], [0.845, 6.346, 18.369], [0.163, 1.512, 18.384], [-1.923, 7.736, 18.371], [-2.607, 2.898, 18.391], [-5.202, 8.096, 19.803], [-5.892, 3.257, 19.821], [0.334, 5.33, 19.802], [-0.353, 0.483, 19.814], [-2.431, 6.716, 19.807], [-3.128, 1.865, 19.819], [-0.829, 3.003, 20.176], [2.636, 6.452, 20.158], [-3.595, 4.386, 20.17], [-0.138, 7.841, 20.171], [-6.366, 5.771, 20.175], [-2.912, 9.23, 20.169], [1.467, 4.121, 20.516], [-3.375, 11.742, 20.53], [-1.304, 5.517, 20.519], [2.156, 8.974, 20.522], [-4.076, 6.897, 20.517], [-0.61, 10.365, 20.53]]}}], "notes_on_the_results": {"notes": ["in cells 1 and 3 the two interfaces together are rich in the semiconductor's anions, as the search could choose among a face's endings and add atoms; a real contact with fewer to draw on could have another barrier", "at electron barriers under 0.08 eV the Fermi level is inside r²SCAN's own conduction band, whose electrons may hold the barrier up", "the search could add or remove atoms at the chemical potentials given, as if from a reservoir, and the interface energy includes what that gained; had the two crystals been their only source, with pure elements left over or the alloy's proportions shifted, the same cells would give 2.38 J/m², or less if those elements reacted in turn", "along (001) this ordered alloy is a stack of pure planes, and the search tried only three of each face's four endings, so which parent compound's layer meets the contact, and a surplus of up to a plane, may come from that limit or from only a slight preference"]}, "run_times": ["structure search with the learned potential PET-MAD, 8 runs (121 to 266 atoms): 500 to 1,216 s each on 16 vCPUs (AMD EPYC).", "r²SCAN relaxation in our DFT code, 2 runs (192 to 236 atoms): 192 to 237 s each on 16 vCPUs (AMD EPYC).", "r²SCAN single point in our DFT code (236 atoms): 213 s on 60 vCPUs (AMD EPYC).", "r²SCAN relaxation in our DFT code (252 atoms): 242 s on 60 vCPUs (AMD EPYC).", "r²SCAN single point in our DFT code, 2 runs (192 to 252 atoms): 162 to 598 s each on 60 vCPUs (AMD EPYC)."]}